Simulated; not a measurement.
{"formula": "ZnO", "space_group": "P6_3mc", "property": "relaxed structure and ground state", "method": {"name": "r²SCAN+D3", "program": "dft", "in_general": "The crystal is relaxed with density functional theory in a plane-wave PAW code, using r²SCAN+D3, with spin. That is r²SCAN, a meta-GGA functional, with the D3(BJ) correction for dispersion forces. DFT starts from a learned potential's guess (PET-MAD or PET-OMat) where that lies near the starting structure, and from the starting structure too where the guess goes far. A few collinear magnetic orders are tried wherever a moment survives, and the relaxation keeps the starting symmetry unless such an order lowers it. All this is at 0 K, for perfectly ordered crystals, without zero-point energy, spin–orbit coupling or a Hubbard U. D3 adds an attraction between pairs of atoms, whose strength goes by their elements and their numbers of neighbours. It is used with Becke–Johnson damping and without its three-body term. D4 has one, but its pair terms differ too, since they depend on charges and have other fitted numbers. In the binding between layers, chains or molecules, that difference outweighed the triples in about half of 38 crystals that we compared. For some elements the pairs' strength can change abruptly with the number of neighbours, which put steps of up to 75 meV per atom in the energies of their measured crystals as we scaled the cells. Such steps turned up with Cr, Mn, Fe, Co, Ni, Ge, Mo, Tc, Ru, Pd, In, Sn, W, Re, Tl and Pb, though seldom with some of them."}, "structure": {"cell": {"a": 3.225, "c": 5.191}, "sites": [["Zn", "2b", "1/3", "2/3", 0], ["O", "2b", "1/3", "2/3", 0.38]], "relaxed_in": "r²SCAN+D3", "starting_structure": "a measured one from the Crystallography Open Database", "before_relaxation": {"space_group": "P6_3mc", "cell": {"a": 3.249, "c": 5.206}, "sites": [["Zn", "2b", "1/3", "2/3", 0], ["O", "2b", "1/3", "2/3", 0.379]]}}, "values": {"volume_Å3_per_atom": 11.69, "density_g_per_cm3": 5.78, "formation_energy_eV_per_atom": -1.64, "band_gap_eV": 1.25, "least_direct_gap_eV": 1.25, "magnetic_order": "none"}, "measured": ["Measured at 298 K: a = 3.249 Å and c = 5.206 Å (Schreyer et al., Journal of Applied Crystallography, 2014; COD 2300450). The relaxed volume is 1.8% smaller. In the measured cell, the relaxed fractional coordinates put every atom within 0.01 Å of its measured place."], "notes_on_the_results": {"notes": ["Relaxed ZnO: space group P6_3mc, 4 atoms in the primitive cell, 11.69 Å³ per atom, 5.78 g/cm³", "Neighbours: Zn has 4 O (3 at 1.96 and 1 at 1.97 Å) [ZnO₄ tetrahedron]. O has 4 Zn (3 at 1.96 and 1 at 1.97 Å). The shortest Zn–Zn distance is 3.19 Å.", "Formation energy: −1.640 eV per atom, from hcp Zn (space group P6_3/mmc) and O₂ molecules.", "Magnetism: no moments survive from a start with parallel spins.", "Band gap (r²SCAN+D3): 1.25 eV, direct, at Γ."]}, "run_times": {"this_calculation": ["r²SCAN+D3 single point, 2 runs (4 atoms): 5 s (245 k-points, spin-polarised) and 10 s (1,008 k-points) on 4 vCPUs (Intel Xeon).", "r²SCAN+D3 relaxation (4 atoms, 245 k-points, 4 steps): 4 s on 4 vCPUs (Intel Xeon).", "r²SCAN+D3 single point with band energies, 2 runs (4 atoms, 245 k-points): 2 s (bands at 3 k-points) and 4 s (bands at 125 k-points) on 4 vCPUs (Intel Xeon).", "s-dftd3, D3 dispersion energies at several volumes (4 atoms): 1 s on 4 vCPUs (AMD EPYC).", "Together these used 1.7 vCPU-minutes."]}}